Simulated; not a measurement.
{"formula": "LaIr2Ga2", "space_group": "I4/mmm", "property": "surface energy and work function", "of": {"face": "(1 0 1)", "termination": "Ga, with Ir at 0.48 Å beneath it as cut"}, "method": {"name": "r²SCAN on a slab", "program": "dft", "known_error": "In our r²SCAN tests, work functions were 0.2 eV too low on average and up to 0.7 (37 faces of 16 crystals), and five elements' mean surface energies within 21% of measurement; compounds' are untested."}, "notes": ["The surface stress is rough: in our test on one face of a metal, it went from 0.8 to 1.9 N/m with the mesh and the thickness.", "The slab is bare and stoichiometric. A learned potential (PET-OMat) chose its cut and starting positions, from which r²SCAN relaxed it. A reconstruction may have been missed, and no other thickness was tried.", "The values leave out spin–orbit coupling."], "values": {"surface_energy_J_per_m2": 1.61, "work_function_eV": 4.48, "tensile_surface_stress_averaged_over_directions_N_per_m": 0.9, "outer_atoms_move_out_from_slab_middle_A": {"Ga": 0.33}}, "structure": {"cell": {"a": 4.305, "c": 10.161}, "sites": [["La", "2a", 0, 0, 0], ["Ir", "4d", 0, 0.5, 0.25], ["Ga", "4e", 0, 0, 0.3704]], "relaxed_in": "r²SCAN", "starting_structure": "a calculated one from the Alexandria database", "slab": {"atoms": 20, "thickness_A": 15.9, "surface_cell": {"a": 4.3, "b": 5.92, "gamma": 111.3}}}, "ground_state": {"method": "r²SCAN", "program": "dft", "energy_above_hull_meV_per_atom": 0, "magnetic_order": "none"}, "notes_on_the_results": {"notes": ["The cut breaks 16.8 La–Ga (3.32 Å), 8.4 Ir–Ga (2.48 Å), 8.4 Ir–Ir (3.04 Å), 8.4 La–Ir (3.33 Å) and 4.2 Ga–Ga (2.63 Å) bonds per nm², for the two new faces together.", "Another cut of this face gives 1.7 J/m²."]}, "run_times": {"this_property": ["The learned potential PET-OMat, first guess at the structure, which DFT may not use (5 atoms): 16 s on 4 vCPUs (Intel Xeon).", "The learned potential PET-OMat, screening and relaxations of candidate slabs, 3 runs (at most 112 atoms): from 33 s (1 face) to 3.1 min (12 faces) on 16 vCPUs, summing to 4.3 min.", "r²SCAN relaxation in a fixed cell, 5 runs (cell with vacuum): from 21 s (20 atoms, 81 k-points, 6 steps) to 66 s (30 atoms, 45 k-points, 6 steps) on 16 vCPUs, summing to 3.4 min.", "r²SCAN single point, 4 runs: from 34 s (5 atoms, 13×13×13 k-mesh) to 2.7 min (5 atoms, 2,275 k-points) on 4 vCPUs (Intel Xeon), summing to 7.2 min.", "r²SCAN single point, 6 runs: from 24 s (10 atoms, 1,053 k-points) to 99 s (10 atoms, 1,190 k-points) on 16 vCPUs, summing to 6.0 min.", "Together these used 4.1 vCPU-hours.", "These runs were for 5 cuts of its faces together."]}}